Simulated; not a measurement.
{"formula": "Ba8Nb7O24", "space_group": "P3m1", "property": "electric field gradients and quadrupole couplings", "method": {"name": "r²SCAN", "program": "dft", "known_error": "In our tests on 74 crystals, none a known magnet or with a U, 83 quadrupole couplings lay typically 10% from the measured ones, but small ones can be far off, and in four salts with nearly degenerate d orbitals Fe's Mössbauer splittings were mostly 1.6 to 3 times too large."}, "notes": ["The gradients are for atoms at rest. Vzz is the tensor's principal value of largest size. A coupling is the size of eQVzz/h, for the isotope's tabulated quadrupole moment Q (Stone, IAEA, INDC(NDS)-0833, 2021). A site's number counts its element's sites in the structure's order.", "The gradients are those of the magnetic state, whose order, uneven filling of the orbitals or slight distortion can give a site a gradient or an asymmetry that the structure's symmetry forbids. Where it makes a site's atoms differ, the largest is given. An NQR line leaves out the hyperfine field of that order, which would split it.", "The remaining notes are on the crystal's structure and ground state.", "Without a U, r²SCAN can turn an insulating oxide or halide with moments into a metal.", "r²SCAN can give a metal moments that are too large, or that the real one lacks, and can choose the wrong order."], "caution": "Some of these results are doubtful; see the notes after them.", "structure": {"cell": {"a": 5.858, "c": 19.001}, "sites": [["Ba", "1a", 0, 0, 0], ["Ba", "1a", 0, 0, 0.2234], ["Ba", "1a", 0, 0, 0.6032], ["Ba", "1b", "1/3", "2/3", 0.099], ["Ba", "1b", "1/3", "2/3", 0.487], ["Ba", "1b", "1/3", "2/3", 0.7192], ["Ba", "1c", "2/3", "1/3", 0.3511], ["Ba", "1c", "2/3", "1/3", 0.8641], ["Nb", "1a", 0, 0, 0.4146], ["Nb", "1a", 0, 0, 0.7925], ["Nb", "1b", "1/3", "2/3", 0.291], ["Nb", "1b", "1/3", "2/3", 0.919], ["Nb", "1c", "2/3", "1/3", 0.1576], ["Nb", "1c", "2/3", "1/3", 0.5352], ["Nb", "1c", "2/3", "1/3", 0.6683], ["O", "3d", 0.1641, 0.8359, 0.8435], ["O", "3d", 0.1674, 0.8326, 0.3551], ["O", "3d", 0.49, 0.51, 0.968], ["O", "3d", 0.4968, 0.5032, 0.2345], ["O", "3d", 0.505, 0.495, 0.6016], ["O", "3d", 0.8296, 0.1704, 0.114], ["O", "3d", 0.8362, 0.1638, 0.4759], ["O", "3d", 0.837, 0.163, 0.7247]], "relaxed_in": "r²SCAN", "starting_structure": "a calculated one from the Materials Project"}, "values": {"sites": {"Ba1": {"Vzz_1e21_V_per_m2": 2.22, "asymmetry": 0.0, "isotope": "137Ba", "quadrupole_coupling_size_MHz": 12.7, "highest_NQR_line_MHz": 6.33}, "Ba2": {"Vzz_1e21_V_per_m2": -3.0, "asymmetry": 0.0, "isotope": "137Ba", "quadrupole_coupling_size_MHz": 17.1, "highest_NQR_line_MHz": 8.55}, "Ba3": {"Vzz_1e21_V_per_m2": -2.29, "asymmetry": 0.0, "isotope": "137Ba", "quadrupole_coupling_size_MHz": 13.1, "highest_NQR_line_MHz": 6.55}, "Ba4": {"Vzz_1e21_V_per_m2": 2.2, "asymmetry": 0.0, "isotope": "137Ba", "quadrupole_coupling_size_MHz": 12.6, "highest_NQR_line_MHz": 6.29}, "Ba5": {"Vzz_1e21_V_per_m2": -3.49, "asymmetry": 0.0, "isotope": "137Ba", "quadrupole_coupling_size_MHz": 19.9, "highest_NQR_line_MHz": 9.95}, "Ba6": {"Vzz_1e21_V_per_m2": -3.3, "asymmetry": 0.0, "isotope": "137Ba", "quadrupole_coupling_size_MHz": 18.8, "highest_NQR_line_MHz": 9.41}, "Ba7": {"Vzz_1e21_V_per_m2": -1.85, "asymmetry": 0.0, "isotope": "137Ba", "quadrupole_coupling_size_MHz": 10.6, "highest_NQR_line_MHz": 5.28}, "Ba8": {"Vzz_1e21_V_per_m2": -2.97, "asymmetry": 0.0, "isotope": "137Ba", "quadrupole_coupling_size_MHz": 17.0, "highest_NQR_line_MHz": 8.48}, "Nb1": {"Vzz_1e21_V_per_m2": 3.22, "asymmetry": 0.0, "Vzz_axis": "along c", "isotope": "93Nb", "quadrupole_coupling_size_MHz": 24.9, "highest_NQR_line_MHz": 4.16}, "Nb2": {"Vzz_1e21_V_per_m2": 3.89, "asymmetry": 0.0, "Vzz_axis": "along c", "isotope": "93Nb", "quadrupole_coupling_size_MHz": 30.1, "highest_NQR_line_MHz": 5.01}, "Nb3": {"Vzz_1e21_V_per_m2": 2.32, "asymmetry": 0.0, "Vzz_axis": "along c", "isotope": "93Nb", "quadrupole_coupling_size_MHz": 17.9, "highest_NQR_line_MHz": 2.99}, "Nb4": {"Vzz_1e21_V_per_m2": 1.89, "asymmetry": 0.0, "Vzz_axis": "along c", "isotope": "93Nb", "quadrupole_coupling_size_MHz": 14.7, "highest_NQR_line_MHz": 2.44}, "Nb5": {"Vzz_1e21_V_per_m2": 7.37, "asymmetry": 0.0, "Vzz_axis": "along c", "isotope": "93Nb", "quadrupole_coupling_size_MHz": 57.0, "highest_NQR_line_MHz": 9.5}, "Nb6": {"Vzz_1e21_V_per_m2": -10.9, "asymmetry": 0.0, "Vzz_axis": "along c", "isotope": "93Nb", "quadrupole_coupling_size_MHz": 84.0, "highest_NQR_line_MHz": 14.0}, "Nb7": {"Vzz_1e21_V_per_m2": -10.1, "asymmetry": 0.0, "Vzz_axis": "along c", "isotope": "93Nb", "quadrupole_coupling_size_MHz": 78.3, "highest_NQR_line_MHz": 13.1}, "O1": {"Vzz_1e21_V_per_m2": 0.81, "asymmetry": 0.23, "isotope": "17O", "quadrupole_coupling_size_MHz": 0.502, "highest_NQR_line_MHz": 0.149}, "O2": {"Vzz_1e21_V_per_m2": 1.34, "asymmetry": 0.01, "isotope": "17O", "quadrupole_coupling_size_MHz": 0.831, "highest_NQR_line_MHz": 0.249}, "O3": {"Vzz_1e21_V_per_m2": -2.86, "asymmetry": 0.29, "isotope": "17O", "quadrupole_coupling_size_MHz": 1.77, "highest_NQR_line_MHz": 0.522}, "O4": {"Vzz_1e21_V_per_m2": 1.74, "asymmetry": 0.31, "isotope": "17O", "quadrupole_coupling_size_MHz": 1.08, "highest_NQR_line_MHz": 0.317}, "O5": {"Vzz_1e21_V_per_m2": -1.28, "asymmetry": 0.39, "isotope": "17O", "quadrupole_coupling_size_MHz": 0.791, "highest_NQR_line_MHz": 0.231}, "O6": {"Vzz_1e21_V_per_m2": -1.81, "asymmetry": 0.31, "isotope": "17O", "quadrupole_coupling_size_MHz": 1.12, "highest_NQR_line_MHz": 0.33}, "O7": {"Vzz_1e21_V_per_m2": -1.07, "asymmetry": 0.66, "isotope": "17O", "quadrupole_coupling_size_MHz": 0.661, "highest_NQR_line_MHz": 0.185}, "O8": {"Vzz_1e21_V_per_m2": 1.66, "asymmetry": 0.99, "isotope": "17O", "quadrupole_coupling_size_MHz": 1.03, "highest_NQR_line_MHz": 0.272}}}, "ground_state": {"method": "r²SCAN", "program": "dft", "energy_above_hull_meV_per_atom": 32, "magnetic_order": "ferromagnetic", "kind_of_order_is_decided_in_this_method": false}, "notes_on_the_results": {"notes": ["By Löwdin's projections, Nb5's d orbitals hold 3.14 electrons, and dxy + dx²−y² − (dxz + dyz)/2 − dz² is +0.11, with z along the axis of Vzz; Nb6's d orbitals hold 3.41 electrons, and dxy + dx²−y² − (dxz + dyz)/2 − dz² is −0.53, with z along the axis of Vzz; Nb7's d orbitals hold 3.30 electrons, and dxy + dx²−y² − (dxz + dyz)/2 − dz² is −0.54, with z along the axis of Vzz. These counts move charge from anions to cations, so they compare only between sites with like neighbours, and to about 0.03 electron. A positive imbalance makes Vzz more positive, but uneven p orbitals, which aren't counted, often outweigh it.", "At Ba1, Ba2, Ba3, Ba4, Ba5, Ba6, Ba7, Ba8, O1, O2, O3, O4, O5, O6, O7 and O8, a coarser mesh of k-points may change the gradient by up to a quarter, or by 0.04 × 10²¹ V/m² where it is small.", "Where the asymmetry is near 1, Vzz's sign and axis say little.", "The remaining notes are on the crystal's structure and ground state.", "The magnetic order is undecided, since the lowest states are too close to rank with confidence.", "The ground state's Fermi level lies about 1.2 eV above a gap of about 1.9 eV, with 3 electrons between them for every 39 atoms."]}, "run_times": {"this_property": ["r²SCAN single point with electric field gradients, 2 runs (39 atoms, spin-polarised): 2.0 min (144 k-points) and 4.0 min (225 k-points) on 16 vCPUs (AMD EPYC).", "r²SCAN single point (39 atoms, 225 k-points, spin-polarised): 4.7 min on 16 vCPUs (AMD EPYC).", "Together these used 2.8 vCPU-hours."]}}